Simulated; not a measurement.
{"material": "amorphous SiO₂/largely crystalline HfO₂ with an oxide layer of 50% Dy and 50% Ta", "family": "dipole layers between amorphous silica and largely crystalline hafnia", "design": {"dopant": "Ta", "codopant": "Dy", "share": 50}, "added_cations_1e14_per_cm2": {"Dy": 3.63, "Ta": 3.63}, "method": "Learned potentials made this structure. NEP89 quenched the two films, and PET-MAD relaxed them, and then, with every mass set to 25 u, melted the middle of the stack at 5000 K, held it at 3200 K for 4.5 ps, cooled it to 1400 K in 9 ps and then to 100 K, and relaxed it. r²SCAN in our DFT code at 500 eV (PAW, Γ point, dipole correction) then relaxed it for up to 12 steps, towards 0.12 eV/Å. Atoms tagged 0 stayed where the potentials put them, and those tagged 2 moved as one body. The undoped stacks' and crystalline oxides' values were calculated beforehand in our DFT code, with the same PAW files. A threshold shift is the vacuum step of a blank, which is the same stack with a layer of HfO₂, less this stack's. The learned potential is poor for open 4f shells, so it melted Y in place of Dy, and only the DFT relaxation tells the two apart. There Dy is trivalent, with its 4f electrons held in the core, so their levels are left out of the gap.", "check_against_measurements": "This method missed its check: for six elements, differences between mean shifts were 0.32 V off, where 0.25 was allowed and predicting no change gives 0.44. That supports a large change's direction, and not its size. The other quantities are unchecked. Measured with Dy alone, in other stacks: about −0.25 V from a 1 nm cap, of which an unknown share reached the interface (Van Elshocht et al., Journal of Vacuum Science and Technology B 27, 209, 2009).", "limits": "There is no silicon channel, gate metal or fixed charge, and the layer was put at the interface by hand. The potentials have no explicit long-range electrostatics. PET-MAD's energies favour large dipoles more than r²SCAN's do, so it probably exaggerates differences between layers. The slab's free faces can set its gap. The melt's height is fixed by an assumed volume for each oxide, which the added thickness mostly repeats.", "note": "This is one small glass. Its step scatters from glass to glass by 0.6 to 1.2 V, depending on the layer, so only the mean of many is a prediction. A state's shares are as our DFT code divides it among the atoms, and another division would give other shares.", "caution": "Some of these results are doubtful; see the notes after them.", "zero_of_the_shifts": "The blank only adds HfO₂ to HfO₂, which should shift nothing, yet its vacuum step lies 0.26 ± 0.05 V from that of the stack with no layer, for an unknown cause. So the zero of these shifts is unsure by about that much, and those from the blank were mostly more negative than the measured ones. This layer's mean shift is negative from the blank and positive from the stack with no layer, so the calculation doesn't show which way it moves a threshold.", "threshold_shift_of_all_cells_V": {"mean": -0.116, "standard_error": 0.074, "cells": 128, "mean_from_the_stack_with_no_layer": 0.149}, "r2SCAN": {"vacuum_step_hafnia_less_silica_eV": -1.452, "slab_gap_eV": 3.401, "highest_filled_state_shares": {"Si": 0.05, "O": 0.94, "Hf": 0.0, "Ta": 0.0, "Dy": 0.01}, "lowest_empty_state_shares": {"Si": 0.01, "O": 0.36, "Hf": 0.05, "Ta": 0.57, "Dy": 0.01}, "threshold_shift_V": -0.153, "largest_force_left_eV_per_angstrom": 0.176, "dopants": {"Dy": {"effective_coordination_number": 4.77, "oxygen_bond_angstrom": 2.225, "share_of_its_oxygens_on_Si": 0.58, "share_of_its_oxygens_on_Hf": 0.42}, "Ta": {"effective_coordination_number": 5.0, "oxygen_bond_angstrom": 1.931, "share_of_its_oxygens_on_Si": 0.33, "share_of_its_oxygens_on_Hf": 0.44}}, "Si_O_Si_bridges": 38, "oxygens_on_one_Si": 20, "O_O_bonds": 0}, "structure_from_the_learned_potentials": {"cell_angstrom": [10.5, 10.5, 30.0], "elements": "Si Si O O Si O O Si O Si Si Si O O O O Si Si O O O O Si O O O O O Si O Si O O O O O Si O Si O Si O O O O O O O O O Si O Si Si Si Si O Si O O O O O Si Si O O O O O O Si O Hf O Hf O O O O O O O O O Hf O Hf Hf O O O O O O Hf Hf O Hf Hf O O O O O O Hf Hf O Hf Hf Hf O O Hf O Hf O O Hf O Hf O O Hf Hf O Hf O O O O O O Hf O O O O Hf O Hf O O O O O Ta O O O Ta Dy Ta O O Ta O O O O O O O O Dy Dy Dy", "tags": "011000010001101000101101010110100101011010111000000101110001111011010101222121111121211212211212111121122221112122212222222212112221112211221111111111111111111111111111", "positions_angstrom": [[4.136, 7.156, 6.59], [8.607, 1.689, 17.428], [7.74, 2.099, 11.249], [8.192, 3.64, 8.909], [0.783, 10.255, 6.242], [3.46, 0.611, 9.275], [5.888, 6.121, 8.809], [4.779, 6.13, 11.96], [10.328, 5.417, 8.187], [1.398, 2.364, 6.736], [1.23, 7.497, 6.162], [3.368, 1.452, 17.214], [9.603, 8.547, 14.795], [1.045, 3.868, 6.312], [2.632, 2.83, 10.469], [9.166, 0.664, 9.108], [3.33, 0.616, 7.667], [4.938, 7.411, 9.206], [6.274, 5.742, 12.562], [4.761, 0.127, 7.128], [1.577, 4.326, 13.283], [6.105, 5.606, 19.469], [5.347, 4.935, 7.787], [2.952, 0.535, 11.996], [4.253, 4.158, 8.696], [5.89, 4.032, 16.593], [7.31, 9.97, 7.343], [1.027, 6.256, 10.269], [10.456, 8.833, 13.419], [4.71, 5.647, 6.471], [8.431, 3.232, 10.448], [0.608, 2.029, 8.117], [0.932, 1.259, 5.607], [1.038, 0.72, 10.338], [3.703, 7.352, 8.149], [4.149, 4.784, 11.319], [5.804, 9.42, 7.412], [5.161, 2.376, 10.508], [7.325, 3.66, 15.824], [8.168, 1.87, 6.962], [10.457, 1.558, 9.506], [9.794, 10.191, 6.839], [7.783, 7.158, 11.187], [2.353, 1.726, 14.28], [3.876, 6.768, 13.194], [0.265, 6.257, 5.718], [1.03, 7.616, 7.791], [5.348, 8.243, 6.344], [2.071, 10.156, 7.261], [5.714, 8.797, 8.915], [7.937, 3.423, 7.335], [10.087, 2.892, 10.431], [8.584, 0.428, 7.586], [2.58, 1.189, 10.545], [4.138, 3.542, 10.231], [8.702, 8.429, 10.754], [6.418, 3.913, 7.158], [10.377, 4.962, 6.625], [2.784, 7.264, 5.734], [4.683, 7.292, 10.802], [9.699, 8.737, 12.021], [8.456, 4.645, 11.255], [9.202, 5.998, 13.098], [0.256, 6.779, 8.956], [2.274, 0.296, 13.487], [8.736, 5.624, 19.107], [2.973, 2.084, 7.038], [9.582, 7.827, 9.481], [0.846, 8.879, 5.391], [7.708, 9.636, 10.572], [8.918, 4.305, 6.38], [7.86, 5.905, 12.16], [3.583, 0.274, 24.545], [10.202, 7.272, 23.081], [6.069, 2.023, 22.781], [3.973, 5.471, 20.315], [6.066, 5.522, 22.788], [4.247, 1.477, 18.642], [2.367, 6.924, 20.071], [2.901, 3.0, 16.85], [4.368, 0.83, 16.131], [0.689, 4.087, 15.829], [0.817, 9.02, 22.789], [1.909, 0.758, 17.382], [0.815, 5.523, 22.794], [7.74, 5.133, 20.726], [1.334, 7.138, 15.854], [2.29, 2.023, 24.173], [2.174, 7.128, 17.711], [8.831, 3.771, 24.55], [8.792, 2.028, 22.585], [4.863, 0.432, 20.92], [4.733, 9.047, 18.971], [3.545, 2.03, 22.589], [7.566, 0.234, 20.438], [10.202, 3.772, 23.078], [8.695, 9.223, 16.628], [2.155, 4.42, 20.13], [5.917, 0.093, 19.171], [3.373, 1.924, 20.51], [6.067, 9.021, 22.786], [4.68, 7.244, 21.049], [2.354, 10.479, 20.592], [3.543, 9.02, 22.592], [3.58, 3.772, 24.547], [8.789, 5.521, 22.593], [2.288, 5.521, 24.178], [0.573, 5.703, 20.235], [3.738, 7.298, 16.133], [3.387, 8.75, 20.366], [2.288, 9.021, 24.176], [8.741, 1.932, 20.526], [8.831, 0.275, 24.54], [8.83, 7.272, 24.551], [7.537, 9.021, 24.174], [10.206, 7.383, 20.968], [10.205, 0.273, 23.073], [6.39, 3.771, 24.599], [3.54, 5.521, 22.591], [7.539, 2.023, 24.17], [3.58, 7.271, 24.546], [4.955, 0.273, 23.075], [6.392, 0.274, 24.599], [1.14, 3.771, 24.605], [8.803, 9.034, 20.353], [7.537, 5.521, 24.176], [4.57, 3.645, 20.952], [6.016, 0.614, 15.038], [1.142, 0.273, 24.599], [1.14, 7.274, 24.609], [6.389, 7.273, 24.602], [7.313, 3.243, 20.491], [7.402, 8.899, 18.479], [1.611, 2.052, 19.592], [4.952, 3.772, 23.074], [8.791, 9.018, 22.591], [9.903, 3.99, 20.895], [10.091, 0.246, 20.916], [0.817, 2.024, 22.786], [4.952, 7.27, 23.075], [7.011, 9.603, 15.769], [0.975, 0.115, 19.088], [3.657, 5.611, 18.15], [9.706, 1.897, 18.675], [7.16, 1.174, 17.93], [9.853, 9.406, 18.623], [6.09, 6.698, 17.01], [7.342, 6.923, 18.484], [3.023, 9.485, 14.224], [3.597, 4.868, 15.134], [6.978, 2.338, 14.972], [4.729, 5.498, 16.617], [6.268, 0.598, 11.207], [2.753, 7.632, 14.466], [0.768, 5.745, 18.223], [7.905, 4.956, 15.138], [2.185, 3.587, 14.856], [5.704, 0.254, 13.21], [1.144, 7.661, 13.391], [9.312, 0.643, 16.447], [7.58, 7.398, 20.447], [2.034, 8.869, 18.589], [0.737, 10.279, 13.453], [8.475, 3.221, 16.921], [8.702, 7.175, 17.025], [0.299, 4.926, 11.676], [1.018, 3.443, 18.066], [9.696, 6.137, 15.323]]}, "structure_after_r2SCAN": {"cell_angstrom": [10.5, 10.5, 30.0], "elements": "Si Si O O Si O O Si O Si Si Si O O O O Si Si O O O O Si O O O O O Si O Si O O O O O Si O Si O Si O O O O O O O O O Si O Si Si Si Si O Si O O O O O Si Si O O O O O O Si O Hf O Hf O O O O O O O O O Hf O Hf Hf O O O O O O Hf Hf O Hf Hf O O O O O O Hf Hf O Hf Hf Hf O O Hf O Hf O O Hf O Hf O O Hf Hf O Hf O O O O O O Hf O O O O Hf O Hf O O O O O Ta O O O Ta Dy Ta O O Ta O O O O O O O O Dy Dy Dy", "tags": "011000010001101000101101010110100101011010111000000101110001111011010101222121111121211212211212111121122221112122212222222212112221112211221111111111111111111111111111", "positions_angstrom": [[4.136, 7.156, 6.59], [8.982, 1.457, 17.109], [7.709, 1.984, 11.154], [8.192, 3.64, 8.909], [0.783, 10.255, 6.242], [3.46, 0.611, 9.275], [5.888, 6.121, 8.809], [4.911, 6.088, 11.923], [10.328, 5.417, 8.187], [1.398, 2.364, 6.736], [1.23, 7.497, 6.162], [3.673, 1.211, 16.933], [9.833, 8.384, 14.572], [1.045, 3.868, 6.312], [2.652, 2.844, 10.491], [9.166, 0.664, 9.108], [3.33, 0.616, 7.667], [4.938, 7.411, 9.206], [6.392, 5.732, 12.559], [4.761, 0.127, 7.128], [1.545, 4.33, 13.284], [6.619, 5.248, 19.097], [5.347, 4.935, 7.787], [3.088, 0.484, 11.913], [4.253, 4.158, 8.696], [6.265, 3.818, 16.157], [7.31, 9.97, 7.343], [1.031, 6.28, 10.265], [10.637, 8.712, 13.202], [4.71, 5.647, 6.471], [8.412, 3.156, 10.432], [0.608, 2.029, 8.117], [0.932, 1.259, 5.607], [1.068, 0.723, 10.345], [3.703, 7.352, 8.149], [4.274, 4.742, 11.304], [5.804, 9.42, 7.412], [5.171, 2.331, 10.425], [7.705, 3.402, 15.426], [8.168, 1.87, 6.962], [10.473, 1.526, 9.501], [9.794, 10.191, 6.839], [7.827, 7.09, 11.091], [2.395, 1.645, 14.131], [4.015, 6.677, 13.156], [0.265, 6.257, 5.718], [1.03, 7.616, 7.791], [5.348, 8.243, 6.344], [2.071, 10.156, 7.261], [5.714, 8.797, 8.915], [7.937, 3.423, 7.335], [10.076, 2.841, 10.421], [8.584, 0.428, 7.586], [2.61, 1.196, 10.534], [4.174, 3.523, 10.212], [8.732, 8.37, 10.66], [6.418, 3.913, 7.158], [10.377, 4.962, 6.625], [2.784, 7.264, 5.734], [4.734, 7.277, 10.802], [9.816, 8.676, 11.844], [8.466, 4.53, 11.283], [9.415, 6.044, 12.867], [0.256, 6.779, 8.956], [2.387, 0.212, 13.377], [9.088, 5.159, 18.452], [2.973, 2.084, 7.038], [9.555, 7.805, 9.36], [0.846, 8.879, 5.391], [7.746, 9.571, 10.473], [8.918, 4.305, 6.38], [7.973, 5.871, 12.1], [4.157, -0.051, 24.201], [10.777, 6.946, 22.737], [6.643, 1.697, 22.437], [4.731, 5.155, 19.974], [6.64, 5.196, 22.444], [4.632, 1.241, 18.321], [3.082, 6.572, 19.866], [2.963, 2.684, 16.658], [4.704, 0.835, 15.765], [0.91, 4.062, 15.813], [1.391, 8.695, 22.445], [2.433, 0.194, 17.081], [1.389, 5.197, 22.451], [8.508, 4.817, 20.283], [1.608, 7.049, 15.755], [2.864, 1.697, 23.829], [2.618, 6.838, 17.524], [9.405, 3.445, 24.206], [9.366, 1.702, 22.242], [5.352, 0.061, 20.568], [5.114, 8.758, 18.542], [4.119, 1.704, 22.245], [7.987, -0.191, 20.149], [10.776, 3.446, 22.734], [9.013, 9.019, 16.376], [2.876, 3.926, 19.925], [6.318, -0.241, 18.826], [3.771, 1.763, 20.152], [6.641, 8.696, 22.442], [5.332, 6.987, 20.704], [2.866, 10.258, 20.299], [4.117, 8.694, 22.249], [4.155, 3.446, 24.204], [9.363, 5.196, 22.249], [2.863, 5.195, 23.834], [1.472, 5.388, 20.192], [4.046, 7.052, 15.9], [3.941, 8.52, 20.095], [2.862, 8.695, 23.832], [9.08, 1.468, 20.206], [9.405, -0.051, 24.196], [9.404, 6.946, 24.207], [8.112, 8.695, 23.83], [10.779, 6.994, 20.637], [10.78, -0.053, 22.729], [6.964, 3.445, 24.255], [4.114, 5.196, 22.247], [8.114, 1.697, 23.826], [4.154, 6.946, 24.202], [5.529, -0.053, 22.731], [6.966, -0.052, 24.255], [1.714, 3.445, 24.261], [9.293, 8.66, 20.005], [8.111, 5.195, 23.832], [5.208, 3.32, 20.646], [6.327, 0.416, 14.746], [1.716, -0.053, 24.255], [1.714, 6.948, 24.265], [6.964, 6.947, 24.258], [7.884, 2.973, 20.246], [7.812, 8.57, 18.223], [2.006, 1.74, 19.188], [5.526, 3.446, 22.73], [9.366, 8.692, 22.247], [10.538, 3.806, 20.471], [10.567, -0.089, 20.586], [1.392, 1.698, 22.442], [5.526, 6.944, 22.731], [7.292, 9.442, 15.596], [1.46, -0.209, 18.811], [4.142, 5.287, 17.854], [10.03, 1.667, 18.386], [7.577, 0.92, 17.694], [10.279, 9.132, 18.301], [6.477, 6.484, 16.648], [7.784, 6.562, 18.082], [3.168, 9.453, 14.138], [3.85, 4.571, 14.909], [7.371, 2.081, 14.572], [5.108, 5.285, 16.261], [6.237, 0.472, 11.005], [2.914, 7.603, 14.358], [1.304, 5.488, 18.194], [8.324, 4.677, 14.733], [2.318, 3.47, 14.749], [5.858, -0.055, 12.985], [1.349, 7.567, 13.224], [9.701, 0.414, 16.142], [8.202, 6.942, 20.057], [2.421, 8.479, 18.53], [0.874, 10.174, 13.25], [8.803, 2.956, 16.566], [9.082, 6.951, 16.652], [0.364, 4.79, 11.553], [1.149, 3.273, 17.943], [10.083, 5.926, 15.006]]}, "notes_on_the_results": {"known_limit": "Where our DFT code holds a lanthanide's 4f shell in the core, it uses pslibrary's PAW files with an added f projector. That projector was set by agreement with VASP, so a repeat in VASP isn't wholly independent. "}, "run_times": ["melt and quench of 2 cells with the learned potential PET-MAD, 64 runs (168 atoms): 2,017 to 6,355 s each on 4 vCPUs (AMD EPYC, Intel Xeon).", "r²SCAN relaxation in our DFT code, 128 runs (168 atoms): 111 to 1,017 s each on 16 vCPUs (AMD EPYC, Intel Xeon).", "HSE06 single point in our DFT code, 4 runs (168 atoms): 610 to 1,222 s each on 16 vCPUs (AMD EPYC, Intel Xeon)."]}